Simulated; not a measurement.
{"formula": "AgAu", "space_group": "I4_1/amd", "property": "orbital make-up of the electronic states", "method": {"name": "r²SCAN, with Löwdin's projections of the states", "program": "our DFT code", "known_error": "In our tests on 61 crystals, our DFT code and VASP agreed within 0.05 eV on a centre and 1 point on a share nine times in ten, but another choice of orbitals often changes a share by 10 to 60% of itself, and typically moves a centre by 0.1 eV, or by 0.3 for an early metal's d and 0.7 for a metal's p."}, "notes": ["Our DFT code projects the states on free atoms' orbitals, made orthogonal by Löwdin's method, and our own script averages over energy, so counts and shares are approximate.", "A shell's centre is the mean energy of the middle 80% of its filled states, over all its element's atoms, and its marks are the means around their 10% and 90% points. Its count includes its share of the bonds, so a formally empty shell has one too.", "Energies are from the Fermi level, and states are counted down to −12 eV. A shell may have gaps between its marks, so its centre is a mean and needn't be a level. Weight in a distant band can pull a mark far out, and the centre too.", "Densities of states are of both spins, and are converged to about 5%, except beside narrow peaks and in dips. Those at the Fermi level are averaged over about 0.1 eV, so beside a steep edge they take in its tail.", "These states are calculated without spin–orbit coupling, which would split Au 5d."], "caution": "Some of these results are doubtful; see the notes after them.", "structure": {"origin_choice": 2, "cell": {"a": 4.116, "c": 8.216}, "sites": [["Ag", "4a", 0, 0.75, 0.125], ["Au", "4b", 0, 0.25, 0.375]], "relaxed_in": "r²SCAN", "starting_structure": "a calculated one from the Alexandria database"}, "values": {"filled_shells": {"Ag 4d": {"electrons_per_atom": 9.9, "centre_eV": -4.63, "lower_mark_eV": -6.2, "upper_mark_eV": -3.0}, "Au 5d": {"electrons_per_atom": 9.8, "centre_eV": -4.29, "lower_mark_eV": -6.2, "upper_mark_eV": -2.6}}, "states_at_the_fermi_level_per_eV_per_atom": 0.25, "mean_states_per_eV_per_atom_in_ranges_from_the_fermi_level": {"−1.5 to 0 eV": 0.24, "−0.3 to 0 eV": 0.26, "0 to 0.3 eV": 0.26, "0 to 1.5 eV": 0.26}, "shares_at_the_fermi_level_percent": {"Au 5d": 13, "Ag 4d": 9, "the rest": 78}, "states_at_the_fermi_level_per_eV_per_atom_of_its_element": {"Ag 4d": 0.046, "Au 5d": 0.067}}, "ground_state": {"method": "r²SCAN", "program": "our DFT code", "energy_above_hull_meV_per_atom": 0, "magnetic_order": "none"}, "notes_on_the_results": {"notes": ["Within 1.5 eV of the Fermi level the density of states, per eV and atom and averaged over about 0.1 eV, is highest (0.27) at −0.15 eV. Within 1.5 eV of the Fermi level it is lowest (0.22) at −0.55 eV.", "The rest of the states lies in shells that aren't named, such as most elements' outer s, or in no orbital, as between the atoms. At the Fermi level it is so large that the named shells are a poor description. Most metals' empty p shells aren't projected on, so their neighbours' counts and shares take in part of that weight.", "The remaining notes are on the crystal's structure and ground state.", "The crystal's relaxation began in space group Fddd with 4 atoms in the primitive cell, and ended within 0.03 Å of the higher symmetry of space group I4_1/amd."]}, "run_times": {"this_property": ["Our DFT code, r²SCAN single point with density of states (4 atoms, 10×10×10 k-mesh, 18×18×18 k-mesh for the density of states): 23 s on 4 vCPUs (AMD EPYC)."]}}